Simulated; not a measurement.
{"formula": "Sr2FeScO5", "space_group": "Cmc2_1", "property": "electronic permittivity and Born charges", "method": {"name": "HSE06 perturbation theory, with the ions held, on the structure from r²SCAN+U (U = 2.5 eV on Fe), in its magnetic order and averaged over that order's domains", "program": "dft", "known_error": "In our tests of HSE06 on 15 magnetic insulators, beside four in which it gave no value or didn't finish, the electronic permittivity was typically 6% from the measured one, and no crystal's mean error was much over 10%, except in two compounds of Eu, whose values were 20 and 51% too high."}, "notes": ["The indices and the reflectance, at normal incidence, hold well below the gap and above the vibrations, and the polarisability is by Clausius and Mossotti's relation. A single permittivity is a mean over directions, and the single index and the reflectance follow from the mean electronic permittivity. The principal indices are listed lowest first, and the birefringence is their spread.", "Tensors have x along a and y in the plane of a and b, and a Born tensor is that of the atom at its site's listed position, with a row for each direction of the field. An element's sites are numbered in the structure's order.", "The structure's stability wasn't tested in HSE06.", "The remaining notes are on the crystal's structure and ground state.", "In our tests on oxides, the gap in r²SCAN with a U missed measured ones by 0.5 eV on average, and was about as often too wide as too narrow.", "r²SCAN+U can choose the wrong magnetic order, or give one to a crystal that really has none."], "caution": "Some of these results are doubtful; see the notes after them.", "values": {"electronic_permittivity": 3.96, "refractive_index": 1.99, "principal_refractive_indices": [1.945, 1.993, 2.031], "birefringence": 0.085, "reflectance_below_the_gap": 0.11, "electronic_polarisability_Å3_per_formula_unit": 14.3, "electronic_permittivity_tensor": [[4.12, 0, 0], [0, 3.97, 0], [0, 0, 3.78]], "born_charges_e": [{"site": "Sr1", "mean": 2.51, "tensor": [[2.3, 0, 0], [0, 2.45, 0.08], [0, 0.32, 2.79]]}, {"site": "Sr2", "mean": 2.47, "tensor": [[2.38, 0, 0], [0, 2.53, 0.16], [0, 0.27, 2.5]]}, {"site": "Fe", "mean": 2.91, "tensor": [[3.13, 0, 0], [0, 3.1, -0.08], [0, -0.1, 2.51]]}, {"site": "Sc", "mean": 3.82, "tensor": [[4.48, 0, 0], [0, 3.94, -0.06], [0, -0.1, 3.03]]}, {"site": "O1", "mean": -2.26, "tensor": [[-2.95, 0, 0], [0, -2.32, 0.16], [0, 0.22, -1.52]]}, {"site": "O2", "mean": -2.56, "tensor": [[-3.01, 0, 0], [0, -2.06, 0.14], [0, 0.02, -2.61]]}, {"site": "O3", "mean": -2.48, "tensor": [[-2.92, 0, 0], [0, -2.2, -0.1], [0, -0.03, -2.32]]}, {"site": "O4", "mean": -2.29, "tensor": [[-1.59, 0, 0], [0, -3.4, -0.15], [0, -0.38, -1.89]]}, {"site": "O5", "mean": -2.12, "tensor": [[-1.81, 0, 0], [0, -2.05, -0.2], [0, -0.01, -2.5]]}]}, "structure": {"cell": {"a": 3.279, "b": 13.932, "c": 10.551}, "sites": [["Sr", "4a", 0, 0.1182, 0], ["Sr", "4a", 0, 0.135, 0.4235], ["Fe", "4a", 0, 0.4924, 0.2361], ["Sc", "4a", 0, 0.2176, 0.7027], ["O", "4a", 0, 0.0567, 0.6726], ["O", "4a", 0, 0.2853, 0.0714], ["O", "4a", 0, 0.2986, 0.3311], ["O", "4a", 0, 0.3712, 0.7008], ["O", "4a", 0, 0.4991, 0.9124]], "relaxed_in": "r²SCAN+U (U = 2.5 eV on Fe)", "starting_structure": "a calculated one from the Alexandria database"}, "ground_state": {"method": "r²SCAN+U", "program": "dft", "energy_above_hull_meV_per_atom": 49, "magnetic_order": "antiferromagnetic"}, "notes_on_the_results": {"notes": ["Those differ slightly, which adds to the error of any difference between the runs, and can by itself fail a check.", "The field's k-mesh was a little too coarse. So HSE06's response is corrected by half of the change that PBEsol+U shows from that mesh to a converged one, since HSE06's electronic permittivity changed by about that share in our tests. Uncorrected, the mean electronic permittivity is 3.92.", "The remaining notes are on the crystal's structure and ground state.", "The crystal's relaxation moved far from the starting structure."]}, "run_times": {"this_property": ["HSE06 single point (36 atoms, 6 k-points, spin-polarised): 2.3 min on 16 vCPUs (Intel Xeon).", "HSE06 DFPT permittivity and Born charges with their ground state (36 atoms, 6 k-points, spin-polarised): 21 min on 32 vCPUs (Intel Xeon).", "PBEsol+U single point (36 atoms, 24 k-points, spin-polarised): 42 s on 4 vCPUs (AMD EPYC).", "PBEsol+U single point (36 atoms, 90 k-points, spin-polarised): 51 s on 16 vCPUs (Intel Xeon).", "PBEsol+U single point with band energies, 2 runs (36 atoms, 90 k-points, spin-polarised): 60 s (bands at 5 k-points) and 3.8 min (bands at 78 k-points) on 16 vCPUs (Intel Xeon).", "PBEsol+U DFPT permittivity and Born charges with their ground state (36 atoms, 6 k-points, spin-polarised): 3.5 min on 16 vCPUs (Intel Xeon).", "PBEsol+U DFPT permittivity and Born charges with their ground state (36 atoms, 32 k-points, further k-points of its own for the field's response, spin-polarised): 2.1 min on 16 vCPUs (Intel Xeon).", "Together these used 15 vCPU-hours."]}}